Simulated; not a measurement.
{"formula": "K2AgF4", "space_group": "P2_1/c", "property": "magnetic ground state among collinear orders", "method": {"name": "r²SCAN", "program": "dft", "known_error": "On insulators without a U in our tests, it told rightly whether a magnet has a net moment or is an antiferromagnet in 124 of 135, missed measured ordered moments by 0.4 μB on average, and gave an order to 9 of 22 that really have none. Its competing phases and elements may have used one too. Put on one zero, their energies agreed within 0.13 meV per atom in nine of ten, but about one magnetic run in fifty ended in another state."}, "notes": ["The moments are spins alone, and a site's is that within a sphere whose radius is about 0.4 of its atom's shortest bond.", "A label such as F1 counts that element's sites, in the structure's order."], "caution": "Some of these results are doubtful; see the notes after them.", "structure": {"cell": {"a": 3.75, "b": 10.12, "c": 6.388, "beta": 91.57}, "sites": [["K", "4e", 0.4829, 0.1822, 0.5827], ["Ag", "2a", 0, 0, 0], ["F", "4e", 0.0136, 0.6904, 0.6271], ["F", "4e", 0.4072, 0.0536, 0.2198]], "relaxed_in": "r²SCAN", "starting_structure": "a calculated one from the Materials Project"}, "values": {"magnetic_order": "ferromagnetic", "kind_of_order_is_decided_in_this_method": false, "net_moment_μB_per_formula_unit": 1.0, "magnetisation_T": 0.096, "site_moments_μB": {"Ag": 0.56, "F1": 0.1, "F2": 0.11}, "list_of_orders": [{"order": "parallel spins", "energy_meV_per_magnetic_atom": 0}, {"order": "spins opposed in none of the Ag–Ag pairs at 3.75 Å, half at 5.98 Å and all at 6.39 Å", "energy_meV_per_magnetic_atom": 0.0}, {"order": "spins opposed in none of the Ag–Ag pairs at 3.75 Å, half at 5.98 Å and none at 6.39 Å", "energy_meV_per_magnetic_atom": 0.0}, {"order": "spins opposed in none of the Ag–Ag pairs at 3.75 Å, all at 5.98 Å and none at 6.39 Å", "energy_meV_per_magnetic_atom": 0.1}, {"order": "spins opposed in all of the Ag–Ag pairs at 3.75 Å, none at 5.98 Å and none at 6.39 Å", "energy_meV_per_magnetic_atom": 0.8}]}, "ground_state": {"method": "r²SCAN", "program": "dft", "energy_above_hull_meV_per_atom": 0}, "notes_on_the_results": {"notes": ["By their coarse meshes of k-points, the list's energies can be several meV off.", "The magnetic order is undecided, since the lowest states are too close to rank with confidence. One of them has opposed spins and no net moment, and the values are for another.", "This is the lowest state found from nine collinear starts. The list's distances and energies, per Ag, are from rougher runs with fewer k-points, on the structure relaxed from parallel spins. With the full k-points, and relaxed only where that promised a gain, the best other state of short period lies 0.1 meV per Ag higher. An order that turns over less often, as with two layers up and two down, lies closer to parallel spins, at 0.0 meV per Ag with the full k-points, but isn't counted as the best other state. The gap depends on the order: in r²SCAN and on the same k-points, another state, with opposed spins and no net moment, has a gap that is 0.06 eV wider. The list leaves out further states, from +1.0 up.", "Without a U, the gap in r²SCAN of a compound with moments on an open d shell can be several times too narrow."]}}